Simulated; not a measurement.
{"subject": "GaN with Cd on 6.25% of the Ga sites (2.7×10²¹ cm⁻³)", "series": ["Dopants on 6.25% of the Ga sites of GaN (2.7×10²¹ cm⁻³)", "Cd on Ga in GaN"], "host": {"name": "GaN", "space_group": "P6_3mc", "conventional_vectors_ang": {"a": [1.592, 2.757, 0.0], "b": [1.592, -2.757, 0.0], "c": [0.0, 0.0, -5.184]}, "about": "Its lattice was relaxed beforehand in our DFT code, with r²SCAN.", "conduction_edge_at": "Γ", "valence_edge_at": "Γ"}, "cell": {"about": "One neutral dopant in a periodic cell with the undoped lattice, so the dopants form an ordered array, all of them substitutional, with no pairs, clusters or compensating defects. It doesn't show whether so much can be dissolved, or how much of it would be active in a real sample. In particular, one neutral dopant can't form a negative DX centre by taking another's electron.", "formula": "Ga15N16Cd", "nearest_dopants_apart_ang": 6.4, "vectors_ang": [[3.184, -5.515, 0.0], [-3.184, -5.515, 0.0], [0.0, 0.0, -10.369]]}, "structure": {"method": "r²SCAN in VASP 6.6.1 (our patched build), on a k-mesh of 4×4×4, shifted off Γ, with our own optimiser. PBEsol first relaxed 6 starts with no symmetry in a cell of 72 atoms: the dopant on its site, with its neighbours moved out or in, with a bond broken in either of two ways, and shaken. r²SCAN then relaxed the lowest few there, each with the symmetry that it nearly had, and the best once more with no symmetry and a bond stretched. The lowest, and up to three others that might be lower at this concentration, were then relaxed in this cell. A form with less symmetry is taken only if it's lower by about 0.03 eV. In r²SCAN, a dopant whose valence differs from the replaced atom's began with a moment, and unless one is given lost it, or was lower without it. A hybrid's own relaxation, which wasn't run, might trap a carrier that this leaves free.", "site": "Ga site, beside 4 N", "point_group": "3m", "keeps_the_site's_symmetry": true, "dopant's_move_ang": 0.07, "bonds_ang": ["N 2.124", "N 2.145", "N 2.145", "N 2.145"], "moment_bohr_magnetons": 0.99, "the_replaced_atom's_bonds_ang": ["N 1.946", "N 1.946", "N 1.946", "N 1.954"], "atoms_near_the_dopant_ang": ["Cd 0.000 0.000 0.000", "N 0.000 0.000 2.124", "N 0.000 1.991 -0.797", "N -1.724 -0.996 -0.797", "N 1.724 -0.996 -0.797", "Ga 0.000 1.852 2.569", "Ga -1.604 -0.926 2.569", "Ga 1.604 -0.926 2.569"]}, "lattice_strain": {"method": "r²SCAN in VASP 6.6.1 (our patched build): the doped cell's stress, less the undoped cell's and corrected for the plane waves' cutoff and the forces left on its atoms, over the host's stiffness. This is the strain that would free the cell, to first order, averaged over the dopant's orientations. It includes the free carriers' own effect. The bands below are at the undoped lattice, and the gap's further change is the undoped host's under this strain, in r²SCAN.", "known_error": "Against measured lattices, for 17 dopants in Si, Ge, diamond, GaAs, GaSb and two oxides, the median error in the strain over the dopants' density was 0.25 Å³, or 9%, with every sign right, which passed our check. In those oxides, Nb's in SrTiO₃ was 1% too large, and Sn's in In₂O₃ 37% too small. It has no layered host.", "mean_linear_strain_percent": 0.734, "by_axis_percent": {"across c": 0.535, "along c": 1.131}, "linear_strain_over_the_dopants'_density_ang3": 2.67, "gap's_further_change_eV": -0.174}, "bands": {"method": "Each method is a self-consistent run in VASP 6.6.1 (our patched build) on the structure above, with a Gaussian smearing of 0.08 eV and no spin–orbit coupling. Our own script unfolds its orbitals by projecting them on the host's Bloch states. A doped cell's band edge is where most of the weight of the host's edge state has gone, so the dopant's own states may lie in the gap beyond it. Where the dopant splits degenerate states, an edge or valley is the mean of those that fold onto one k-point of the cell. Changes are from the same cell with no dopant, and an edge's own shift is against the mean potential at the cores of the host's atoms beyond the dopant's neighbours. A share on an atom is that of the weight within all the atoms' spheres. Carriers count as free where over half of their orbital (or 35%, if that gives a whole number of them) lies on the host's few states nearest the edge, or nearly all on its nearest dozen, and the edge itself holds some. Two filled orbitals that share one such state evenly count as one. The plane waves reach 430 eV, with the PAW files Cd_GW, Ga_d_GW and N_GW. Levels are from the doped cell's valence edge, and their ranges are over the k-points that were run. The dopant's own are the states with over a quarter of their weight on it, within the energies that were looked at. For these levels, an edge that isn't well defined is taken as the undoped cell's, aligned by the potential at the cores, or, in a cell with no free carriers or partly filled band, as its lowest empty level, if that is higher.", "known_error": "Which of a dopant's carriers are bound, and its own levels, weren't checked against measurements, and one dopant in a cell can't be a mixture of charge states. Mo on 6.25% of In₂O₃'s In sites has no free electrons here in HSE06, though measured Mo-doped films have 2 to 5×10²⁰ cm⁻³. In our tests on F in ZnO and Al in Si, a cutoff of 620 eV with finer grids moved the meta-GGAs' change of gap, Fermi level and mass by at most 1%. For Al in 54 atoms of Si, a finer k-mesh moved HSE06's by 3%, 1% and under 1%. The array's shape matters. For 147 dopants in two shapes of cell, scaled to one concentration, r²SCAN's change of gap differed by a median of 0.012 eV (28% of it), and for one in ten by over 0.04 eV, or more than its own size. ", "HSE06, a screened hybrid": {"k_mesh": "3×3×3, through Γ", "spin": "It was started with a moment, and the array's moments are all parallel. An edge's level is the two spins' mean.", "outcome": "The dopant mixes so strongly with the host's valence band that its holes are neither clearly free nor clearly bound, so they are given no number, Fermi level or mass.", "moment_bohr_magnetons": {"in_the_dopant's_sphere": 0.07, "in_its_neighbours'": 0.72}, "undoped_gap_eV": 3.199, "conduction_edge": {"shift_eV": 0.002, "weight_kept_percent": 99, "on_the_dopant_percent": 3.1, "minority_spin_over_majority_eV": 0.038}, "valence_edge": {"note": "It isn't well defined, since the dopant spreads its weight over levels that lie well apart.", "split_in_the_minority_spin_between": [{"shift_eV": -0.16, "weight_percent": 63}, {"shift_eV": 1.106, "weight_percent": 30}]}, "impurity_bands_in_the_gap": [{"spin": "minority", "mean_eV": 0.79, "range_eV": [0.36, 1.11], "filled_percent": 11, "on_the_dopant_percent": 17, "on_its_neighbours_percent": 66, "can_hold_electrons": 1}], "energies_looked_at_eV": [-1.0, 6.7]}, "r²SCAN, a meta-GGA": {"k_mesh": "6×6×6, shifted off Γ", "spin": "It was started with a moment, and the array's moments are all parallel. An edge's level is the two spins' mean.", "outcome": "The dopant mixes so strongly with the host's valence band that its holes are neither clearly free nor clearly bound, so they are given no number, Fermi level or mass.", "moment_bohr_magnetons": {"in_the_dopant's_sphere": 0.08, "in_its_neighbours'": 0.66}, "undoped_gap_eV": 2.327, "conduction_edge": {"shift_eV": 0.023, "weight_kept_percent": 99, "on_the_dopant_percent": 3.0, "minority_spin_over_majority_eV": 0.048}, "valence_edge": {"note": "It isn't well defined, since the dopant spreads its weight over levels that lie well apart.", "split_in_the_minority_spin_between": [{"shift_eV": -0.175, "weight_percent": 55}, {"shift_eV": 0.624, "weight_percent": 37}]}, "impurity_bands_in_the_gap": [{"spin": "minority", "mean_eV": 0.35, "range_eV": [-0.05, 0.62], "filled_percent": 18, "on_the_dopant_percent": 16, "on_its_neighbours_percent": 63, "can_hold_electrons": 1}], "energies_looked_at_eV": [-1.0, 5.8]}, "TASK, a meta-GGA made for band gaps": {"k_mesh": "6×6×6, shifted off Γ", "spin": "It was started with a moment, and the array's moments are all parallel. An edge's level is the two spins' mean.", "outcome": "The dopant mixes so strongly with the host's valence band that its holes are neither clearly free nor clearly bound, so they are given no number, Fermi level or mass.", "moment_bohr_magnetons": {"in_the_dopant's_sphere": 0.08, "in_its_neighbours'": 0.72}, "undoped_gap_eV": 2.987, "conduction_edge": {"shift_eV": 0.011, "weight_kept_percent": 99, "on_the_dopant_percent": 3.1, "minority_spin_over_majority_eV": 0.039}, "valence_edge": {"note": "It isn't well defined, since the dopant spreads its weight over levels that lie well apart.", "split_in_the_minority_spin_between": [{"shift_eV": -0.182, "weight_percent": 55}, {"shift_eV": 0.657, "weight_percent": 38}]}, "impurity_bands_in_the_gap": [{"spin": "minority", "mean_eV": 0.37, "range_eV": [-0.05, 0.66], "filled_percent": 19, "on_the_dopant_percent": 16, "on_its_neighbours_percent": 63, "can_hold_electrons": 1}], "energies_looked_at_eV": [-1.0, 6.5]}, "LAK, a meta-GGA made for gaps and bonding": {"k_mesh": "6×6×6, shifted off Γ", "spin": "It was started with a moment, and the array's moments are all parallel. An edge's level is the two spins' mean.", "outcome": "The dopant mixes so strongly with the host's valence band that its holes are neither clearly free nor clearly bound, so they are given no number, Fermi level or mass.", "moment_bohr_magnetons": {"in_the_dopant's_sphere": 0.08, "in_its_neighbours'": 0.68}, "undoped_gap_eV": 2.704, "conduction_edge": {"shift_eV": 0.015, "weight_kept_percent": 99, "on_the_dopant_percent": 3.3, "minority_spin_over_majority_eV": 0.048}, "valence_edge": {"note": "It isn't well defined, since the dopant spreads its weight over levels that lie well apart.", "split_in_the_minority_spin_between": [{"shift_eV": -0.171, "weight_percent": 56}, {"shift_eV": 0.643, "weight_percent": 37}]}, "impurity_bands_in_the_gap": [{"spin": "minority", "mean_eV": 0.37, "range_eV": [-0.01, 0.64], "filled_percent": 18, "on_the_dopant_percent": 16, "on_its_neighbours_percent": 64, "can_hold_electrons": 1}], "energies_looked_at_eV": [-1.0, 6.2]}}, "run_times": ["PBEsol relaxation of a doped cell in VASP, 6 runs (72 atoms): 151 to 603 s each on 8 vCPUs (AMD EPYC, Intel Xeon).", "r²SCAN relaxation of a doped cell in VASP, 3 runs (72 atoms): 3,121 to 4,016 s each on 32 vCPUs (AMD EPYC, Intel Xeon).", "r²SCAN relaxation of a doped cell in VASP (32 atoms): 1,183 s on 16 vCPUs (AMD EPYC).", "r²SCAN stress of the doped cell in VASP (32 atoms): 997 s on 32 vCPUs (AMD EPYC).", "r²SCAN stress of the undoped cell in VASP (32 atoms): 796 s on 16 vCPUs (AMD EPYC).", "r²SCAN bands of the doped cell in VASP (32 atoms): 575 s on 32 vCPUs (AMD EPYC).", "r²SCAN bands of the undoped cell in VASP (32 atoms): 244 s on 32 vCPUs (AMD EPYC).", "r²SCAN bands of the undoped cell with carriers in a uniform background in VASP (32 atoms): 163 s on 32 vCPUs (AMD EPYC).", "TASK bands of the doped cell in VASP (32 atoms): 788 s on 32 vCPUs (Intel Xeon).", "TASK bands of the undoped cell in VASP (32 atoms): 500 s on 32 vCPUs (AMD EPYC).", "TASK bands of the undoped cell with carriers in a uniform background in VASP (32 atoms): 550 s on 32 vCPUs (Intel Xeon).", "LAK bands of the doped cell in VASP (32 atoms): 398 s on 32 vCPUs (AMD EPYC).", "LAK bands of the undoped cell in VASP (32 atoms): 219 s on 32 vCPUs (AMD EPYC).", "HSE06 bands of the doped cell in VASP (32 atoms): 5,104 s on 32 vCPUs (AMD EPYC).", "HSE06 bands of the undoped cell in VASP (32 atoms): 5,258 s on 32 vCPUs (AMD EPYC).", "HSE06 bands of the undoped cell with carriers in a uniform background in VASP (32 atoms): 2,335 s on 32 vCPUs (AMD EPYC)."]}